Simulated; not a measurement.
{"fragment": "Hf(N(CH3)2)4(NH2)", "formula": "HfC8H26N5", "face": "HfN(100)", "about": "Part of a network of reactions for the thermal atomic layer deposition of HfN on itself. The slab was cut from the crystal at rev-vdW-DF2's lattice (a = 4.529 Å), and is 6.9 Å thick, with its lowest 50% of atoms held and Hf and N outermost. In rev-vdW-DF2 it had the lowest surface energy of 6 endings with the film's own formula, of 6 low-index faces that aren't polar, each in its smallest cell. In rev-vdW-DF2's tests of this slab with Cl, CO and an adatom, a finer k-mesh than the energies' moved an energy of adsorption by up to 0.02 eV (1.1%), a wider cell (where the site was the same) by 0.01 eV (0.6%), and more held layers by 0.07 eV (3.0%), where the percentages are of those energies' mean size. Its low work function can bring the program's warning of density in the vacuum, but 7.5 Å more vacuum moved the energies of NH₃, NH₂ and Br by at most 0.001 eV (0.1% of their binding). Vibrations are taken on a rigid slab, so by the reduced mass the stretch of a bond to one of its N, other than H's, can be a quarter or more too low.", "method": "Plane-wave PAW DFT. rev-vdW-DF2 made the structures and vibrations, from starts that learned potentials proposed, and r²SCAN+rVV10, optB88-vdW and RPBE are single points on those structures. optB88-vdW is close kin to rev-vdW-DF2, so their agreement shows little, and RPBE has no dispersion, so it binds large fragments too weakly. A star marks what is adsorbed. Each fragment is alone in its cell on a clean face, where a film that grows is crowded and rough. Energies are electronic, with no zero-point energy unless they say so. The slab is Hf60N60, with its lowest 60 atoms held, in a cell of 1.54 nm² by 27.5 Å, with a dipole correction. Its k-mesh is 2×2 shifted for structures and 3×3 shifted for energies, which are extrapolated from a Gaussian smearing of 0.2 eV. Each energy had a search for lower electronic states. rev-vdW-DF2's also tested for a magnet, and the other methods have spin only where it found one. Free molecules and solids were relaxed in rev-vdW-DF2 too, in cells and meshes of their own, and each method has one cutoff for them and the slab. Atoms count as bonded within 1.22 times the sum of their covalent radii plus 0.1 Å, and hollows of different stacking aren't told apart. Wavenumbers are with the slab held still, so by the reduced mass the stretch of a bond to one of its atoms is too low, by up to about half where that atom is much the lighter.", "search": "The learned potential PET-MAD relaxed 112 starts, which were made by docking it at random sites. It then tried 96 changes to the lowest. Another learned potential relaxed 144 more starts. DFT relaxed 2 of the proposed structures.", "known_errors": ["Against 9 binding energies of H, O and small molecules on Ru, Rh and Ir, derived from measurements, the mean absolute error was 0.33 eV (29% of the mean size) in rev-vdW-DF2, 0.49 (43%) in r²SCAN+rVV10, 0.33 (29%) in optB88-vdW and 0.29 (25%) in RPBE. In rev-vdW-DF2, all of them were too strong. RPBE's error is mostly that of NH₃ and two alkanes, which it binds too weakly or not at all. In rev-vdW-DF2, 7 differences between them of over 0.2 eV (0.61 on average) were 25% off, and 100% had the right sign. So rev-vdW-DF2 missed our pass mark (0.2 eV and 25%, with differences under 50% off and 85% right in sign). Trends between faces are barely tested. No measured case had a halogen, a precursor or a large ligand, or was on Mo or a compound.", "In all 26 whole reactions that were checked against tabulated enthalpies (of metal halides, carbonyls and RuO₄), all four methods put the way from the gaseous precursor to the film too far uphill, by a mean 1.6 to 1.9 eV a molecule (47% to 57% of the mean size). Their spread doesn't show this error, and how it's shared among the steps is unknown.", "A random 75 early fragments were searched again, about three times as hard and from another seed. In rev-vdW-DF2 that found a state over 0.1 eV lower (3% of a mean formation energy) in 6 of them, by at most 0.8 eV. The larger ones among them had had about 50 to 65 starts on PET-MAD, where later ones have 112."], "first_starts_that_became_something_else_on_PET-MAD": {"Hf(N(CH3)2)3(NH2)* + N(CH3)2*": 6}, "formation_energy_eV": {"reaction": "Hf(solid) + 8 CH4(g) + 5 NH3(g) → Hf(N(CH3)2)4(NH2)* + 10.5 H2(g)", "rev-vdW-DF2": 0.8, "r²SCAN+rVV10": 0.72, "optB88-vdW": 0.02, "RPBE": 6.27, "range": "6.25 eV, 320% of their mean size (0.78 eV without RPBE)", "signs": "too near zero to tell"}, "in_rev-vdW-DF2": {"bonded": "Hf to 4 Hf and 1 N; N to 1 Hf (×4)", "bonds_to_the_slab_Å": {"Hf1–N(s)": [2.29], "Hf1–Hf(s)": [3.23, 3.31, 3.33, 3.41], "N6–Hf(s)": [2.3], "N24–Hf(s)": [2.31], "N33–Hf(s)": [2.33], "N38–Hf(s)": [2.29]}, "own_bonds_Å": {"Hf1–N6": 2.44, "C2–N6": 1.48, "N6–C7": 1.47, "Hf1–N15": 2.1, "C11–N15": 1.45, "N15–C16": 1.45, "Hf1–N24": 2.34, "C20–N24": 1.47, "N24–C25": 1.47, "Hf1–N33": 2.43, "C29–N33": 1.47, "N33–C34": 1.47, "Hf1–N38": 2.24}, "bader_charge_e": -1.1, "bader_charges_e": {"Hf1": 2.26, "C2": 0.3, "N6": -1.19, "C7": 0.32, "C11": 0.35, "N15": -1.16, "C16": 0.35, "C20": 0.3, "N24": -1.2, "C25": 0.3, "C29": 0.3, "N33": -1.2, "C34": 0.28, "N38": -1.31}, "work_function_eV": {"clean": 2.87, "with_it": 2.74}, "d_band_centre_of_the_bonded_atoms_when_clean_eV": 1.44, "largest_move_of_a_slab_atom_Å": 0.16, "wavenumbers_cm-1": "62 66 69 77 82 102 110 116 131 133 137 152 165 175 188 193 200 210 226 236 239 251 259 261 268 275 286 291 331 349 353 362 371 395 411 426 437 442 480 497 511 531 565 610 681 885 892 904 945 1001 1006 1012 1039 1052 1056 1063 1065 1071 1075 1081 1106 1110 1115 1117 1127 1174 1179 1186 1220 1349 1357 1360 1381 1387 1391 1393 1400 1408 1416 1417 1422 1427 1430 1435 1438 1442 1447 1450 1451 1457 1464 1470 1491 1532 2699 2730 2790 2824 2825 2831 2833 2841 2852 2865 2872 2875 2896 2898 2901 2909 2933 2960 3020 3023 3040 3045 3153 3165 3394 3452", "poses_and_their_eV_above_it_on_the_structures_mesh": [["Hf to 4 Hf and 1 N; N to 1 Hf (×4)", 0.0], ["Hf to 4 Hf and 1 N; N to 1 Hf (×3); H to 1 Hf", 0.45]], "structure_Å": "Hf1 0.00 0.00 2.41; C2 -1.17 -3.14 2.91; H3 -0.33 -3.60 2.37; H4 -0.89 -3.02 3.98; H5 -2.00 -3.87 2.85; N6 -1.58 -1.86 2.29; C7 -2.96 -1.69 2.74; H8 -3.44 -0.80 2.33; H9 -3.05 -1.69 3.84; H10 -3.59 -2.56 2.40; C11 -1.15 -0.10 5.33; H12 -1.25 -1.03 5.94; H13 -2.06 0.01 4.73; H14 -1.12 0.74 6.05; N15 0.05 -0.13 4.50; C16 1.21 -0.17 5.38; H17 2.14 -0.14 4.80; H18 1.22 -1.08 6.01; H19 1.22 0.70 6.07; C20 2.17 2.29 3.01; H21 2.05 2.25 4.11; H22 2.65 3.26 2.76; H23 2.85 1.49 2.71; N24 0.88 2.17 2.32; C25 0.11 3.31 2.83; H26 -0.84 3.45 2.29; H27 -0.09 3.21 3.92; H28 0.69 4.25 2.70; C29 2.07 -2.37 2.95; H30 2.30 -2.33 4.03; H31 1.08 -2.79 2.83; H32 2.80 -3.10 2.51; N33 2.19 -1.06 2.31; C34 3.57 -0.65 2.62; H35 4.27 -1.47 2.35; H36 3.73 -0.45 3.70; H37 3.87 0.26 2.08; N38 -1.90 1.17 2.30; H39 -2.71 0.70 2.72; H40 -1.87 2.08 2.75; Hf(s) -1.30 -1.88 0.01; Hf(s) 1.06 2.06 0.01; Hf(s) 1.86 -1.10 0.00; Hf(s) -2.08 1.26 0.02; N(s) -0.11 0.08 0.12"}, "run_times": ["a search for a fragment's poses with the learned potential PET-MAD (160 atoms): 1,890 s on 16 vCPUs (AMD EPYC).", "relaxations with a learned potential, and not DFT (160 atoms): 56 s on one shared H100.", "rev-vdW-DF2 relaxation of a slab, 3 runs (120 to 160 atoms): 125 to 1,306 s each on 16 vCPUs (AMD EPYC, Intel Xeon).", "a run of the DFT code that needed more memory, 2 runs (120 to 160 atoms): 345 to 762 s each on 16 vCPUs (AMD EPYC, Intel Xeon).", "rev-vdW-DF2 single point on a slab, with a search for lower electronic states, 2 runs (120 to 160 atoms): 1,102 to 1,728 s each on 32 vCPUs (Intel Xeon).", "r²SCAN+rVV10 single point on a slab, with a search for lower electronic states, 2 runs (120 to 160 atoms): 578 to 994 s each on 16 vCPUs (AMD EPYC, Intel Xeon).", "optB88-vdW single point on a slab, with a search for lower electronic states, 2 runs (120 to 160 atoms): 244 to 323 s each on 16 vCPUs (Intel Xeon).", "RPBE single point on a slab, with a search for lower electronic states, 2 runs (120 to 160 atoms): 219 to 226 s each on 16 vCPUs (AMD EPYC, Intel Xeon).", "rev-vdW-DF2 single point on a slab, with a search for lower electronic states (120 atoms): 122 s on 16 vCPUs (AMD EPYC).", "rev-vdW-DF2 force constants of an adsorbate by finite differences in the DFT code, 7 runs (160 atoms): 1,774 to 6,235 s each on 16 vCPUs (AMD EPYC, Intel Xeon)."]}